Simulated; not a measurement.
{"formula": "Ti4ZnGeN2", "space_group": "P-6m2", "property": "orbital make-up of the electronic states", "method": {"name": "r²SCAN, with Löwdin's projections of the states", "program": "our DFT code", "known_error": "In our tests on 61 crystals, our DFT code and VASP agreed within 0.05 eV on a centre and 1 point on a share nine times in ten, but another choice of orbitals often changes a share by 10 to 60% of itself, and typically moves a centre by 0.1 eV, or by 0.3 for an early metal's d and 0.7 for a metal's p."}, "notes": ["Our DFT code projects the states on free atoms' orbitals, made orthogonal by Löwdin's method, and our own script averages over energy, so counts and shares are approximate.", "A shell's centre is the mean energy of the middle 80% of its filled states, over all its element's atoms, and its marks are the means around their 10% and 90% points. Its count includes its share of the bonds, so a formally empty shell has one too.", "What a shell has below the lowest energy that is counted, as in the 2s bands of N, O and F, is left out, so its count can be short.", "In our tests against measurement (in arXiv:1505.05245 and arXiv:2007.11150), r²SCAN put the d states of Zn and Cd 1.6 to 3.2 eV too high.", "Energies are from the Fermi level, and states are counted down to −12 eV, or −17 for Zn 3d and Ge 4s. A shell may have gaps between its marks, so its centre is a mean and needn't be a level. Weight in a distant band can pull a mark far out, and the centre too.", "Densities of states are of both spins, and are converged to about 5%, except beside narrow peaks and in dips. Those at the Fermi level are averaged over about 0.1 eV, so beside a steep edge they take in its tail.", "The rest of the states lies in shells that aren't named, such as most elements' outer s, or in no orbital, as between the atoms. Most metals' empty p shells aren't projected on, so their neighbours' counts and shares take in part of that weight."], "values": {"filled_shells": {"Ti 3d": {"electrons_per_atom": 2.8, "centre_eV": -2.63, "lower_mark_eV": -6.3, "upper_mark_eV": -0.4}, "Zn 3d": {"electrons_per_atom": 9.9, "centre_eV": -6.93, "lower_mark_eV": -7.2, "upper_mark_eV": -6.6}, "Ge 4s": {"electrons_per_atom": 1.5, "centre_eV": -9.1, "lower_mark_eV": -11.7, "upper_mark_eV": -4.9}, "Ge 4p": {"electrons_per_atom": 2.9, "centre_eV": -3.7, "lower_mark_eV": -8.1, "upper_mark_eV": -1.6}, "N 2p": {"electrons_per_atom": 4.1, "centre_eV": -5.69, "lower_mark_eV": -6.8, "upper_mark_eV": -4.7}}, "states_at_the_fermi_level_per_eV_per_atom": 0.5, "mean_states_per_eV_per_atom_in_ranges_from_the_fermi_level": {"−1.5 to 0 eV": 0.5, "−0.3 to 0 eV": 0.47, "0 to 0.3 eV": 0.49, "0 to 1.5 eV": 0.67}, "shares_at_the_fermi_level_percent": {"Ti 3d": 82, "Ge 4p": 7, "N 2p": 3, "Ge 4s": 1, "Zn 3d": 1, "the rest": 7}, "states_at_the_fermi_level_per_eV_per_atom_of_its_element": {"Ti 3d": 0.83, "Zn 3d": 0.025, "Ge 4s": 0.031, "Ge 4p": 0.27, "N 2p": 0.058}}, "structure": {"cell": {"a": 3.017, "c": 13.064}, "sites": [["Ti", "2g", 0, 0, 0.3418], ["Ti", "2h", "1/3", "2/3", 0.1678], ["Zn", "1a", 0, 0, 0], ["Ge", "1d", "1/3", "2/3", 0.5], ["N", "2i", "2/3", "1/3", 0.2523]], "relaxed_in": "r²SCAN", "starting_structure": "a calculated one from the Open Quantum Materials Database"}, "ground_state": {"method": "r²SCAN", "program": "our DFT code", "energy_above_hull_meV_per_atom": 65, "magnetic_order": "none"}, "notes_on_the_results": {"notes": ["Within 1.5 eV of the Fermi level the density of states, per eV and atom and averaged over about 0.1 eV, is highest (0.91) at +1.25 eV. Within 1.5 eV of the Fermi level it is lowest (0.31) at −0.45 eV."]}, "run_times": {"this_property": ["Our DFT code, r²SCAN single point with density of states (8 atoms, 588 k-points, 3,125-point k-mesh for the density of states): 42 s on 4 vCPUs (AMD EPYC)."]}}